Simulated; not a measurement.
{"what": "The passage of one Nb atom through graphene with a four-atom hole (one C and its three neighbours) whose 6 rim atoms each carry one H.", "series": ["Metals through graphene with a four-atom hole (one C and its three neighbours) whose 6 rim atoms each carry one H (the metal changes)", "Nb through openings in graphene (the opening changes)"], "method": "Plane-wave PAW DFT in our DFT code, with a smooth cutoff about 510 eV, Gaussian smearing of 0.05 eV, a dipole correction and a search for lower electronic states at each minimum and top. Structures, and every value that names no other method, are from r²SCAN+rVV10 on a shifted 2×2 k-mesh, at its own lattice constant. The values of HSE06+rVV10, rev-vdW-DF2, RPBE are single points at those structures, and not their own minima or saddles. HSE06's rVV10 has our DFT code's own fitted damping. RPBE has no dispersion. Each value under energies includes the change that r²SCAN+rVV10 gave on a shifted 4×4 k-mesh. The periodic cell is neutral, with one guest, and the sheet free-standing, with no substrate, metal film or field. Energies are static, with no zero-point or thermal terms, and with collinear spin and no spin–orbit coupling.", "search": "The learned potential PET-MAD-S 1.6 proposed the structures: it dropped the atom on up to ten spots of each face (or of one, where they're alike) and put it at 16 random places in the sheet, all within 3.0 Å of the defect's middle, and relaxed 5 ways through, of which 3 had their minima relaxed in DFT. The minima and tops given here were then relaxed in r²SCAN+rVV10, with every atom free and the cell fixed, the tops by a climbing elastic band. The atom was also dropped into the widest channel in r²SCAN+rVV10 itself. The path is the lowest over all those hops, which may be joined through copies by symmetry. Hops that looked far lower than the highest weren't climbed. No path was tried on which the atom stays behind in place of one of the sheet's, so a lower route may exist. The landings and the path were chosen on the coarser k-mesh. In choosing the deepest minimum, three more within 0.15 eV of the lowest were also compared on the finer one.", "lab_check": "The barriers are unchecked, as we found no measured one for a metal's passage through a known opening. Against related measurements, mostly on supported sheets or bulk crystals, r²SCAN+rVV10 missed two of our marks. Taking a top under the free atom's energy plus 0.3 eV as passable, it gave 4 of 5 reported outcomes (3 of them inferred with DFT's help), but not the only one that was blocked, Au at bilayer silica. For K on graphene it gave a binding 46% (0.46 eV) stronger, and a height just over 7% lower, than those on graphite, against marks of 25% and 7%. It met our marks on 6 bond lengths in graphene's holes (1.2% off on average; 4 are EXAFS fits of N-doped carbon powders) and on adatoms' sites and magnetism (5 of 6 right, but not Co's site).", "known_errors": "The search can miss a lower path or minimum. A second one, with other random starts and twice the effort, moved 5 of 58 random cases' barriers by over 0.1 eV: one down by 0.4 eV (53%), and four up by 8 to 14%. Another learned potential led DFT to a barrier over 0.1 eV lower in 2 of 27 (by 4 to 5%), and to such a deeper minimum in 1 of 28 (by 7% of its binding). Cells about twice as large moved 10 barriers by 0.05 eV on average (1.5% of their mean, but 45% of the smallest), and their binding energies by up to 7%, though the cases that depend most on the k-mesh weren't among them. In 4 cases VASP, on the same structures, differed by up to 0.02 eV in the barrier (at most 8%) and up to 0.13 eV in the binding energy (29% of that one).", "definitions": "A minimum counts if the guest has pulled none of the sheet's atoms from its place and lies within 3.8 Å of the defect's axis, or else only where no other was found. A landing is the lowest such one that an atom dropped from that side relaxed into, which can lie within the sheet, or at which the proposed paths stopped at over 0.5 Å from the middle on that side, if the way from there has the same top. A barrier is the path's top over that landing, so it leaves out the energy to get away again afterwards. The binding energy is the free atom's and the empty sheet's, less that of the deepest minimum that counts, which needn't lie on the path. A height is over the sheet's middle plane, as that lies about the atom. The solid metal is bcc Nb.", "empty_sheet": {"cell": "C68H6", "unstrained_lattice_constant_A": 2.455, "faces_are_alike": true, "widest_straight_channel_radius_to_the_nuclei_A": 1.66, "buckling_A": 1.85, "cell_moment_muB": {"r²SCAN+rVV10": 2.0, "HSE06+rVV10": 2.0, "rev-vdW-DF2": 2.0, "RPBE": 2.0}, "work_function_of_the_upper_face_eV": 4.23, "about": "This is the lowest form that was found from starts near the plain cut. One whose atoms have hopped to other sites could be lower.", "largest_move_as_the_opening_relaxed_A": 1.59}, "free_atom_moment_muB": {"r²SCAN+rVV10": 5.0, "HSE06+rVV10": 5.0, "rev-vdW-DF2": 5.0, "RPBE": 5.0}, "outcome": "In r²SCAN+rVV10 the opening holds the atom 1.7 eV more tightly than the perfect sheet does, so getting away costs more than passing.", "energies": {"barrier_from_above_eV": {"r²SCAN+rVV10": 0.24, "HSE06+rVV10": 0.31, "rev-vdW-DF2": 0.34, "RPBE": 0.44}, "binding_energy_eV": {"r²SCAN+rVV10": 2.99, "HSE06+rVV10": 3.08, "rev-vdW-DF2": 3.41, "RPBE": 2.55}, "top_over_the_free_atom_eV": {"r²SCAN+rVV10": -2.72, "HSE06+rVV10": -2.8, "rev-vdW-DF2": -3.13, "RPBE": -2.24}, "top_over_the_deepest_minimum_eV": {"r²SCAN+rVV10": 0.27, "HSE06+rVV10": 0.27, "rev-vdW-DF2": 0.28, "RPBE": 0.31}, "deepest_minimum_over_the_solid_metal_eV": {"r²SCAN+rVV10": 3.78}, "top_over_the_solid_metal_eV": {"r²SCAN+rVV10": 4.04}, "deepest_minimum_over_an_adatom_on_the_perfect_sheet_eV": {"r²SCAN+rVV10": -1.74, "HSE06+rVV10": -1.88, "rev-vdW-DF2": -1.94, "RPBE": -1.82}, "top_over_an_adatom_on_the_perfect_sheet_eV": {"r²SCAN+rVV10": -1.48, "HSE06+rVV10": -1.6, "rev-vdW-DF2": -1.66, "RPBE": -1.51}}, "agreement": {"barrier_from_above": "The 4 functionals span 0.20 eV (83% of r²SCAN+rVV10's value), and agree on the sign.", "binding_energy": "The 4 functionals span 0.86 eV (29% of r²SCAN+rVV10's value), and agree on the sign.", "top_over_the_free_atom": "The 4 functionals span 0.89 eV (33% of r²SCAN+rVV10's value), and agree on the sign."}, "rates": {"about": "log₁₀ of the passages a second of an atom at the upper landing, by Arrhenius's law with an assumed, and not calculated, attempt frequency of 10¹³ per second. It leaves out getting away on the far side, and the atom's leaving by easier ways.", "at_100_C": {"r²SCAN+rVV10": 9.8, "HSE06+rVV10": 8.8, "rev-vdW-DF2": 8.4, "RPBE": 7.1, "spread_in_decades": 2.7}, "at_400_C": {"r²SCAN+rVV10": 11.2, "HSE06+rVV10": 10.7, "rev-vdW-DF2": 10.5, "RPBE": 9.7, "spread_in_decades": 1.5}}, "landing_from_above": {"height_A": 1.35, "nearest_neighbours_A": {"C": [2.15, 2.15, 2.3, 2.3, 2.39]}, "guest_hirshfeld_moment_muB": 2.03, "guest_bader_charge_e": 1.16, "largest_move_of_a_sheet_atom_A": 2.12, "cell_moment_muB": {"r²SCAN+rVV10": 3.0, "HSE06+rVV10": 3.0, "rev-vdW-DF2": 2.99, "RPBE": 3.0}, "work_function_of_the_upper_face_eV": 3.92}, "deepest_minimum": {"height_A": 0.45, "nearest_neighbours_A": {"C": [2.25, 2.25]}, "guest_hirshfeld_moment_muB": 2.58, "guest_bader_charge_e": 1.07, "largest_move_of_a_sheet_atom_A": 2.19, "cell_moment_muB": {"r²SCAN+rVV10": 3.0, "HSE06+rVV10": 3.0, "rev-vdW-DF2": 3.0, "RPBE": 3.0}, "work_function_of_the_upper_face_eV": 4.15}, "top_of_the_path": {"height_A": 0.28, "nearest_neighbours_A": {"H": [2.14], "C": [2.27, 2.39, 2.51, 2.55]}, "guest_hirshfeld_moment_muB": 2.55, "guest_bader_charge_e": 1.14, "largest_move_of_a_sheet_atom_A": 1.45, "cell_moment_muB": {"r²SCAN+rVV10": 3.0, "HSE06+rVV10": 3.0, "rev-vdW-DF2": 3.0, "RPBE": 3.0}, "work_function_of_the_upper_face_eV": 4.1, "energy_of_bending_the_sheet_alone_eV": 1.5}, "lower_minimum_with_an_atom_of_the_sheet_out_of_its_place": {"under_the_deepest_that_counts_eV": 0.4, "height_A": -0.66, "from_the_axis_A": 0.71, "nearest_neighbours_A": {"H": [1.77], "C": [2.08, 2.18, 2.49, 2.56]}, "sheet_bonds_opened": ["C–H from 1.08 to 2.97 Å"]}, "path": {"about": "From above to below, in r²SCAN+rVV10, without the finer mesh. Energies count from the landing from above, and the images' include the smearing's entropy.", "steps": [{"minimum_eV": 0.0, "height_A": 1.35, "nearest_neighbours_A": {"C": [2.15, 2.15, 2.3, 2.3, 2.39]}}, {"hop": "climbed", "top_eV": 0.2, "images_height_A": [1.35, 1.34, 1.23, 0.68, 0.45], "images_eV": [0.0, 0.06, 0.2, 0.02, -0.04], "images_cell_moment_muB": [3.0, 3.0, 3.0, 3.0, 3.0]}, {"minimum_eV": -0.04, "height_A": 0.45, "nearest_neighbours_A": {"C": [2.25, 2.25]}}, {"hop": "climbed", "top_eV": 0.26, "images_height_A": [0.45, 0.44, 0.28, -0.14, -0.21], "images_eV": [-0.04, 0.03, 0.26, 0.13, 0.08], "images_cell_moment_muB": [3.0, 3.0, 3.0, 3.0, 3.0]}, {"minimum_eV": 0.08, "height_A": -0.21, "nearest_neighbours_A": {"H": [2.11, 2.12], "C": [2.31, 2.32, 2.56, 2.6]}}, {"hop": "climbed", "top_eV": 0.21, "images_height_A": [-0.21, -0.21, 0.01, 0.24, 0.21], "images_eV": [0.08, 0.18, 0.21, 0.17, 0.07], "images_cell_moment_muB": [3.0, 3.0, 3.0, 3.0, 3.0]}, {"minimum_eV": 0.08, "height_A": 0.21, "nearest_neighbours_A": {"H": [2.11, 2.12], "C": [2.31, 2.32, 2.56, 2.6]}}, {"hop": "a copy of another by symmetry", "top_eV": 0.26, "images_height_A": [0.21, 0.14, -0.28, -0.44, -0.45], "images_eV": [0.08, 0.13, 0.26, 0.03, -0.04], "images_cell_moment_muB": [3.0, 3.0, 3.0, 3.0, 3.0]}, {"minimum_eV": -0.04, "height_A": -0.45, "nearest_neighbours_A": {"C": [2.25, 2.25]}}, {"hop": "a copy of another by symmetry", "top_eV": 0.2, "images_height_A": [-0.45, -0.68, -1.23, -1.34, -1.35], "images_eV": [-0.04, 0.02, 0.2, 0.06, 0.0], "images_cell_moment_muB": [3.0, 3.0, 3.0, 3.0, 3.0]}, {"minimum_eV": 0.0, "height_A": -1.35, "nearest_neighbours_A": {"C": [2.15, 2.15, 2.3, 2.3, 2.39]}}], "crosses_this_far_from_the_axis_A": 0.5, "higher_paths_tops_eV": [0.3, 0.53]}, "structures": {"about": "Cartesian positions in Å, from r²SCAN+rVV10, of the guest and of 24 of the sheet's atoms about its way.", "cell": [[14.728, 0.0, 0.0], [-7.364, 12.755, 0.0], [0.0, 0.0, 14.0]], "empty": ["C -1.37 2.21 0.92", "C -1.26 3.55 0.54", "C 1.23 -2.29 -0.92", "C 2.45 -2.87 -0.54", "C 2.52 0.05 -0.02", "C 3.68 -0.70 -0.20", "C 1.30 2.16 0.02", "C 2.51 1.45 0.00", "C 1.24 3.54 0.20", "C 3.68 -2.13 -0.35", "C -3.67 -0.69 0.25", "C -3.65 -2.11 0.00", "C -2.43 -2.83 -0.25", "C -2.55 0.05 0.67", "C -2.54 1.46 0.68", "C 0.00 -4.30 -0.33", "C -1.23 -2.23 -0.67", "C -0.01 -2.93 -0.68", "H -1.23 -1.19 -0.97", "H -1.65 -0.47 0.97", "H -0.54 1.70 1.38", "H 0.41 1.59 -0.18", "H 1.58 -0.44 0.17", "H 1.20 -1.31 -1.38"], "landing_from_above": ["Nb 1.91 -1.10 0.69", "C -1.32 2.18 0.80", "C -1.24 3.53 0.45", "C 1.17 -2.27 -0.96", "C 2.45 -2.90 -0.64", "C 2.55 0.12 -0.95", "C 3.74 -0.67 -0.64", "C 1.31 2.19 -0.41", "C 2.51 1.50 -0.49", "C 1.23 3.54 0.01", "C 3.68 -2.13 -0.55", "C -3.68 -0.69 0.45", "C -3.67 -2.12 0.24", "C -2.45 -2.84 0.02", "C -2.55 0.05 0.80", "C -2.52 1.46 0.72", "C -0.01 -4.29 -0.15", "C -1.24 -2.23 -0.40", "C -0.04 -2.92 -0.49", "H -1.26 -1.20 -0.74", "H -1.64 -0.46 1.08", "H -0.43 1.65 1.08", "H 0.41 1.69 -0.74", "H 2.00 -0.07 -1.87", "H 1.06 -1.70 -1.88"], "deepest_minimum": ["Nb 0.56 -0.31 0.09", "C -1.33 2.19 0.78", "C -1.25 3.53 0.43", "C 1.20 -2.23 -0.89", "C 2.48 -2.87 -0.55", "C 2.54 0.07 -0.90", "C 3.73 -0.71 -0.56", "C 1.29 2.17 -0.44", "C 2.49 1.47 -0.49", "C 1.22 3.53 0.00", "C 3.70 -2.14 -0.50", "C -3.69 -0.68 0.45", "C -3.66 -2.11 0.25", "C -2.45 -2.82 0.02", "C -2.56 0.06 0.79", "C -2.53 1.46 0.71", "C 0.00 -4.27 -0.09", "C -1.23 -2.20 -0.41", "C -0.02 -2.89 -0.46", "H -1.33 -1.24 -0.93", "H -1.67 -0.46 1.15", "H -0.43 1.68 1.14", "H 0.41 1.77 -0.96", "H 2.16 -0.09 -1.91", "H 1.15 -1.83 -1.90"], "top_of_the_path": ["Nb -0.07 -0.49 0.06", "C -1.30 2.17 0.73", "C -1.22 3.55 0.40", "C 1.17 -2.29 -0.92", "C 2.45 -2.86 -0.53", "C 2.53 0.13 -0.63", "C 3.68 -0.67 -0.45", "C 1.34 2.25 -0.41", "C 2.52 1.52 -0.36", "C 1.25 3.57 0.02", "C 3.66 -2.12 -0.46", "C -3.66 -0.71 0.25", "C -3.67 -2.13 0.07", "C -2.47 -2.86 -0.13", "C -2.47 0.01 0.58", "C -2.47 1.44 0.58", "C 0.00 -4.28 -0.10", "C -1.28 -2.26 -0.68", "C -0.04 -2.96 -0.60", "H -1.45 -1.55 -1.50", "H -1.80 -0.50 1.32", "H -0.41 1.68 1.13", "H 0.45 1.77 -0.82", "H 1.71 -0.19 -1.26", "H 1.16 -1.72 -1.86"]}, "run_times": ["relaxation with r²SCAN+rVV10 in our DFT code (2 atoms): 4 s on 8 vCPUs (AMD EPYC).", "starting structures, relaxed by the learned potential PET-MAD-S 1.6 (74 atoms): 132 s on 4 vCPUs (AMD EPYC).", "r²SCAN+rVV10 relaxations in our DFT code, with searches for lower electronic states, 28 runs (74 to 75 atoms): 237 to 1,172 s each on 16 vCPUs (AMD EPYC, AMD EPYC 9755, Intel Xeon).", "a search for resting places and paths, by the learned potential PET-MAD-S 1.6 (75 atoms): 1,274 s on 8 vCPUs (AMD EPYC).", "r²SCAN+rVV10 climbing elastic band in our DFT code, with a search for lower electronic states at its top, 7 runs (75 atoms): 624 to 2,253 s each on 16 vCPUs (AMD EPYC, Intel Xeon).", "single points in our DFT code, with searches for lower electronic states, by r²SCAN+rVV10, rev-vdW-DF2, RPBE, 8 runs (1 to 75 atoms): 135 to 599 s each on 16 vCPUs (AMD EPYC, AMD EPYC 9755, Intel Xeon).", "HSE06+rVV10 single point in our DFT code, started from r²SCAN+rVV10's, with searches for lower electronic states, 3 runs (75 atoms): 887 to 1,872 s each on 16 vCPUs (Intel Xeon).", "single points in our DFT code, with searches for lower electronic states, by r²SCAN+rVV10 (74 atoms): 214 s on 16 vCPUs (Intel Xeon).", "HSE06+rVV10 single point in our DFT code, started from r²SCAN+rVV10's, with searches for lower electronic states, 2 runs (1 to 74 atoms): 27 to 47 s each on one H200.", "r²SCAN+rVV10 relaxation of the solid metal in our DFT code (1 atoms): 13 s on 8 vCPUs (AMD EPYC)."]}